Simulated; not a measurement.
{"formula": "Mn2InCr3Se8", "space_group": "R-3m", "property": "band gap", "method": {"name": "HSE06, without phonons or spin–orbit coupling", "program": "dft", "known_error": "In our tests on 44 magnetic insulators of 3d metals, HSE06 missed the measured gap, mostly an edge of absorption, by 0.7 eV on average, and was usually too wide."}, "notes": ["The least direct gap is taken within one spin.", "HSE06 can open a false gap in a magnetic chalcogenide, pnictide or intermetallic compound of V, Cr, Fe, Co or Ni that is really a metal, or make a real gap far too wide: in one of our tests three times the measured one.", "HSE06 with spin–orbit coupling isn't set up here for magnets.", "Spin–orbit coupling, which is left out, may change this gap.", "Coordinates of k are in the reciprocal axes of the conventional cell.", "The remaining notes are on the crystal's structure and ground state.", "r²SCAN can choose the wrong magnetic order, or give one to a crystal that really has none."], "caution": "The crystal's structure or ground state is in some doubt; see the notes after the results.", "values": {"band_gap_eV": 0.96, "gap_type": "between opposite spins", "valence_top_at": "Γ", "conduction_bottom_at": "Γ", "least_direct_gap_eV": 1.49, "least_direct_gap_at": "zone-boundary point k = (0, 0.5, 1)", "band_gap_with_spin_orbit_eV": null}, "structure": {"cell": {"a": 7.613, "c": 18.903}, "sites": [["Mn", "6c", 0, 0, 0.3738], ["In", "3a", 0, 0, 0], ["Cr", "9d", 0.5, 0, 0.5], ["Se", "6c", 0, 0, 0.239], ["Se", "18h", 0.1578, 0.8422, 0.0922]], "relaxed_in": "r²SCAN", "starting_structure": "a calculated one, made by putting other elements into a structure from the Materials Project or the Crystallography Open Database and relaxing it with the learned potential PET-OMat"}, "ground_state": {"method": "r²SCAN", "program": "dft", "energy_above_hull_meV_per_atom": 19, "band_gap_eV": 0.46, "magnetic_order": "ferromagnetic"}, "notes_on_the_results": {"notes": ["The valence top is in the majority spin, and the conduction bottom in the other.", "The remaining notes are on the crystal's structure and ground state.", "The gap depends on the magnetic order: on the k-points of the final runs in r²SCAN, an order with opposed spins at +2.7 meV per Mn or Cr atom has a gap about 0.5 eV wider than the given order's."]}, "run_times": {"this_property": ["HSE06 single point with band energies (14 atoms, 3×3×3 k-mesh, bands at 6 k-points, spin-polarised): 2.1 min on 16 vCPUs (Intel Xeon).", "PBEsol+U single point, 6 runs (14 atoms, 2×2×2 k-mesh, spin-polarised): 6 to 21 s each on 4 vCPUs, summing to 67 s.", "PBEsol+U search for the lowest filling of the orbitals (14 atoms, 2×2×2 k-mesh, spin-polarised, light settings): 4.4 min on 4 vCPUs (Intel Xeon 6975P-C).", "HSE06 single point with band energies (14 atoms, 3×3×3 k-mesh, bands at 6 k-points, spin-polarised): 3.2 min on 16 vCPUs (Intel Xeon).", "Together these used 1.8 vCPU-hours."]}}